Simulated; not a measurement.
{"formula": "Ca3LaNi2", "space_group": "C2/m", "property": "orbital make-up of the electronic states", "method": {"name": "r²SCAN+rVV10, with Löwdin's projections of the states", "program": "our DFT code", "known_error": "In our tests on 61 crystals, our DFT code and VASP agreed within 0.05 eV on a centre and 1 point on a share nine times in ten, but another choice of orbitals often changes a share by 10 to 60% of itself, and typically moves a centre by 0.1 eV, or by 0.3 for an early metal's d and 0.7 for a metal's p."}, "notes": ["Our DFT code projects the states on free atoms' orbitals, made orthogonal by Löwdin's method, and our own script averages over energy, so counts and shares are approximate.", "A shell's centre is the mean energy of the middle 80% of its filled states, over all its element's atoms, and its marks are the means around their 10% and 90% points. Its count includes its share of the bonds, so a formally empty shell has one too.", "Energies are from the Fermi level, and states are counted down to −12 eV, or −17 for La 5d. A shell may have gaps between its marks, so its centre is a mean and needn't be a level. Weight in a distant band can pull a mark far out, and the centre too.", "Densities of states are of both spins, and are converged to about 5%, except beside narrow peaks and in dips. Those at the Fermi level are averaged over about 0.1 eV, so beside a steep edge they take in its tail.", "The rest of the states lies in shells that aren't named, such as most elements' outer s, or in no orbital, as between the atoms. Most metals' empty p shells aren't projected on, so their neighbours' counts and shares take in part of that weight.", "The empty d shell of Ca is projected on for the shares, and not for the counts.", "The d shells of Ca and La are wide enough to take in part of the neighbours' states, so their weight in the filled states and at the Fermi level can be too high.", "The f shell of La is empty in the free atom, so its count is mixed in from other states, and its weight in the filled states and at the Fermi level depends much on the projection."], "caution": "The crystal's structure or ground state is in some doubt; see the notes after the results.", "structure": {"cell": {"a": 17.237, "b": 3.969, "c": 11.872, "beta": 122.38}, "sites": [["Ca", "4i", 0.0877, 0, 0.4418], ["Ca", "4i", 0.0876, 0, 0.9436], ["Ca", "4i", 0.3441, 0, 0.7473], ["La", "4i", 0.3289, 0, 0.2407], ["Ni", "4i", 0.2605, 0, 0.9472], ["Ni", "4i", 0.2632, 0, 0.4584]], "relaxed_in": "r²SCAN+rVV10", "starting_structure": "a calculated one from the Alexandria database"}, "values": {"filled_shells": {"La 5d": {"electrons_per_atom": 2.7, "centre_eV": -1.52, "lower_mark_eV": -3.1, "upper_mark_eV": -0.2}, "La 4f": {"electrons_per_atom": 0.2, "centre_eV": -1.51, "lower_mark_eV": -2.7, "upper_mark_eV": -0.3}, "Ni 3d": {"electrons_per_atom": 9.0, "centre_eV": -1.78, "lower_mark_eV": -2.6, "upper_mark_eV": -0.8}}, "states_at_the_fermi_level_per_eV_per_atom": 0.82, "mean_states_per_eV_per_atom_in_ranges_from_the_fermi_level": {"−1.5 to 0 eV": 1.24, "−0.3 to 0 eV": 0.69, "0 to 0.3 eV": 0.86, "0 to 1.5 eV": 1.06}, "shares_at_the_fermi_level_percent": {"Ca 3d": 29, "La 5d": 25, "Ni 3d": 18, "La 4f": 2, "the rest": 26}, "states_at_the_fermi_level_per_eV_per_atom_of_its_element": {"Ca 3d": 0.48, "La 5d": 1.23, "La 4f": 0.081, "Ni 3d": 0.44}}, "ground_state": {"method": "r²SCAN+rVV10", "program": "our DFT code", "energy_above_hull_meV_per_atom": 47, "magnetic_order": "ferrimagnetic", "kind_of_order_is_decided_in_this_method": false}, "notes_on_the_results": {"notes": ["Within 1.5 eV of the Fermi level the density of states, per eV and atom and averaged over about 0.1 eV, is highest (2.16) at −1.45 eV. It stays above half of that from −2.68 to −0.73 eV, which reaches beyond those 1.5 eV. Within 1.5 eV of the Fermi level it is lowest (0.63) at −0.25 eV.", "The remaining notes are on the crystal's structure and ground state.", "The magnetic order is undecided, since a rougher run with opposed spins, which are slight within the atomic spheres, ended near or below parallel spins and wasn't followed up. DFT often gives a metal weak moments that the real one lacks, so this one's may not be real."]}, "run_times": {"this_property": ["Our DFT code, r²SCAN+rVV10 single point with density of states, 2 runs (12 atoms, 10×10×10 k-mesh, 18×18×18 k-mesh for the density of states, spin-polarised): 23 to 25 min each on 16 vCPUs (AMD EPYC).", "Our DFT code, r²SCAN+rVV10 single point with density of states, 2 runs (12 atoms, 10×10×10 k-mesh, 18×18×18 k-mesh for the density of states, spin-polarised): 26 to 33 min each on 32 vCPUs (Intel Xeon).", "Our DFT code, r²SCAN+rVV10 single point with density of states, with its SCF unconverged, 2 runs (12 atoms, 10×10×10 k-mesh, 18×18×18 k-mesh for the density of states, spin-polarised): 16 min each on 16 vCPUs (AMD EPYC).", "Together these used 53 vCPU-hours.", "Of these, the runs added for the analysis of the shells (methods run: r²SCAN+rVV10) used 24 vCPU-hours.", "Of these, the runs added for the analysis of the Fermi level (methods run: r²SCAN+rVV10) used 28 vCPU-hours.", "A calculation may also rest on runs that weren't added for it."]}}